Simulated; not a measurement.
{"formula": "K2Zn(SeO4)2·6H2O", "space_group": "P2_1/c", "property": "orbital make-up of the electronic states", "method": {"name": "r²SCAN, with Löwdin's projections of the states", "program": "our DFT code", "known_error": "In our tests on 61 crystals, our DFT code and VASP agreed within 0.05 eV on a centre and 1 point on a share nine times in ten, but another choice of orbitals often changes a share by 10 to 60% of itself, and typically moves a centre by 0.1 eV, or by 0.3 for an early metal's d and 0.7 for a metal's p."}, "notes": ["Our DFT code projects the states on free atoms' orbitals, made orthogonal by Löwdin's method, and our own script averages over energy, so counts and shares are approximate.", "A shell's centre is the mean energy of the middle 80% of its filled states, over all its element's atoms, and its marks are the means around their 10% and 90% points. Its count includes its share of the bonds, so a formally empty shell has one too.", "What a shell has below the lowest energy that is counted, as in the 2s bands of N, O and F, is left out, so its count can be short.", "In our tests against measurement (in arXiv:1505.05245 and arXiv:2007.11150), r²SCAN put the d states of Zn and Cd 1.6 to 3.2 eV too high.", "Energies are from the valence-band top, and states are counted down to −12 eV, or −17 for K 3p and Zn 3d. A shell may have gaps between its marks, so its centre is a mean and needn't be a level. Weight in a distant band can pull a mark far out, and the centre too.", "The shares of the highest filled and the lowest empty state are means over any states that are degenerate with them. Those within 0.3 eV can differ, since a flatter band nearby can outweigh that state.", "These states are calculated without spin–orbit coupling, which would split Se 4p.", "The remaining notes are on the crystal's structure and ground state.", "The gap in r²SCAN is typically 20 to 30% too narrow, by our tests."], "caution": "Some of these results are doubtful; see the notes after them.", "values": {"filled_shells": {"K 3p": {"electrons_per_atom": 6.0, "centre_eV": -10.89, "lower_mark_eV": -10.9, "upper_mark_eV": -10.8}, "Zn 3d": {"electrons_per_atom": 10.0, "centre_eV": -3.2, "lower_mark_eV": -4.7, "upper_mark_eV": -1.0}, "H 1s": {"electrons_per_atom": 0.4, "centre_eV": -6.63, "lower_mark_eV": -7.6, "upper_mark_eV": -3.7}, "Se 4p": {"electrons_per_atom": 1.4, "centre_eV": -4.92, "lower_mark_eV": -6.1, "upper_mark_eV": -3.6}, "O 2p": {"electrons_per_atom": 5.0, "centre_eV": -2.62, "lower_mark_eV": -6.6, "upper_mark_eV": -0.4}}, "shares_within_0.3_eV_of_the_valence_band_top_percent": {"O 2p": 83, "Zn 3d": 15, "the rest": 2}, "shares_within_0.3_eV_of_the_conduction_band_bottom_percent": {"O 2p": 24, "H 1s": 9, "the rest": 67}, "shares_of_the_highest_filled_state_percent": {"O 2p": 77, "Zn 3d": 21, "the rest": 2}, "shares_of_the_lowest_empty_state_percent": {"O 2p": 20, "H 1s": 9, "the rest": 71}}, "structure": {"cell": {"a": 6.278, "b": 12.307, "c": 9.134, "beta": 103.84}, "sites": [["K", "4e", 0.3407, 0.162, 0.6388], ["Zn", "2a", 0, 0, 0], ["H", "4e", 0.0049, 0.1884, 0.8592], ["H", "4e", 0.073, 0.5991, 0.7648], ["H", "4e", 0.0987, 0.123, 0.2517], ["H", "4e", 0.3175, 0.0833, 0.2132], ["H", "4e", 0.3342, 0.5558, 0.398], ["H", "4e", 0.3327, 0.6398, 0.5277], ["Se", "4e", 0.2761, 0.6333, 0.0856], ["O", "4e", 0.0325, 0.6741, 0.1038], ["O", "4e", 0.036, 0.1141, 0.8308], ["O", "4e", 0.1697, 0.1112, 0.1685], ["O", "4e", 0.254, 0.5679, 0.9261], ["O", "4e", 0.2936, 0.5647, 0.4948], ["O", "4e", 0.3908, 0.5517, 0.2256], ["O", "4e", 0.4392, 0.7391, 0.0904]], "relaxed_in": "r²SCAN", "starting_structure": "a measured one from the Crystallography Open Database"}, "ground_state": {"method": "r²SCAN", "program": "our DFT code", "energy_above_hull_meV_per_atom": 0, "magnetic_order": "none"}, "notes_on_the_results": {"notes": ["The highest energy at which K 3p holds most of the states is −10.84 eV, and the next band begins 1.35 eV above that.", "The rest of the states lies in shells that aren't named, such as most elements' outer s, or in no orbital, as between the atoms. At the conduction-band bottom it is so large that the named shells are a poor description. Most metals' empty p shells aren't projected on, so their neighbours' counts and shares take in part of that weight."]}, "run_times": {"this_property": ["Our DFT code, r²SCAN single point with density of states (62 atoms, 36 k-points, 315-point k-mesh for the density of states): 2.0 min on 16 vCPUs (AMD EPYC)."]}}